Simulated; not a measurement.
{"formula": "ZnMnBr4", "space_group": "R-3m", "property": "magnetic ground state among collinear orders", "method": {"name": "r²SCAN+U+rVV10 (U = 1.7 eV on Mn)", "program": "dft", "known_error": "On oxides and halides with a U in our tests, it told rightly whether a magnet has a net moment or is an antiferromagnet in 158 of 184, missed measured ordered moments by 0.3 μB on average, and gave an order to 10 of 11 that really have none. Its competing phases and elements may have used any of our builds. Put on one zero, their energies agreed within 0.13 meV per atom in nine of ten, but about one magnetic run in fifty ended in another state."}, "notes": ["The moments are spins alone, and a site's is that within a sphere whose radius is about 0.4 of its atom's shortest bond.", "In our tests on five chlorides and bromides, the gap in r²SCAN with a U was up to 1.5 eV too narrow.", "The nearest spins form triangles, whose three spins can't all be opposed. So a non-collinear order, which this search leaves out, may be lower."], "caution": "Some of these results are doubtful; see the notes after them.", "values": {"magnetic_order": "antiferromagnetic", "kind_of_order_is_decided_in_this_method": true, "net_moment_μB_per_formula_unit": 0.0, "site_moments_μB": {"Mn": [4.54, -4.54]}, "list_of_orders": [{"order": "the ground state's order (spins opposed in 2/3 of the Mn–Mn pairs at 3.79 Å, 1/3 at 6.56 Å and 2/3 at 12.67 Å)", "energy_meV_per_magnetic_atom": -0.4}, {"order": "spins opposed in none of the Mn–Mn pairs at 3.79 Å, none at 6.56 Å and all at 12.67 Å", "energy_meV_per_magnetic_atom": 0.0}, {"order": "parallel spins", "energy_meV_per_magnetic_atom": 0}, {"order": "spins opposed in 2/3 of the Mn–Mn pairs at 3.79 Å, 2/3 at 6.56 Å and 1/3 at 12.67 Å", "energy_meV_per_magnetic_atom": 0.7}]}, "structure": {"cell": {"a": 3.787, "c": 37.467}, "sites": [["Zn", "3a", 0, 0, 0], ["Mn", "3b", 0, 0, 0.5], ["Br", "6c", 0, 0, 0.208], ["Br", "6c", 0, 0, 0.3721]], "relaxed_in": "r²SCAN+U+rVV10 (U = 1.7 eV on Mn)", "starting_structure": "a calculated one, made by putting other elements into a structure from the Materials Project or the Crystallography Open Database and relaxing it with the learned potential PET-OMat"}, "ground_state": {"method": "r²SCAN+U+rVV10", "program": "dft", "energy_above_hull_meV_per_atom": 25}, "notes_on_the_results": {"notes": ["By their coarse meshes of k-points, the list's energies can be several meV off.", "Spins are opposed in 2/3 of the Mn–Mn pairs at 3.79 Å.", "This is the lowest state found from eight collinear starts. The list's distances and energies, per Mn, are from rougher runs with fewer k-points, on the structure relaxed from parallel spins. With the two compared states relaxed and with the full k-points, this state lies 0.6 meV per Mn below parallel spins. The list leaves out further states, from +0.7 up.", "In its magnetic order, a distortion shifts atoms by up to 0.01 Å, which is averaged out in the structure that is given."]}}